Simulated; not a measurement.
{"formula": "KTl2PbCl5", "space_group": "Cmc2_1", "property": "electric field gradients and quadrupole couplings", "method": {"name": "r²SCAN+rVV10", "program": "dft", "known_error": "In our tests on 74 crystals, 83 quadrupole couplings of various elements lay typically 10% from the measured ones, and within 25% four times in five, though small ones can be far off."}, "notes": ["The gradients are for atoms at rest. Vzz is the tensor's principal value of largest size. A coupling is the size of eQVzz/h, for the isotope's tabulated quadrupole moment Q (Stone, IAEA, INDC(NDS)-0833, 2021). A site's number counts its element's sites in the structure's order.", "Spin–orbit coupling is left out, which can move the gradients at and beside Tl and Pb. In our tests it moved some heavy elements' by next to nothing, and Bi's in Bi₂Se₃ by over half.", "We haven't compared a gradient at Tl1, Tl2 and Pb with measurement, so the known error doesn't cover it.", "The remaining notes are on the crystal's structure and ground state.", "Without spin–orbit coupling, the gap in r²SCAN+rVV10 of a halide of Tl or Pb is typically about 10% too narrow.", "With spin–orbit coupling a gap in r²SCAN+rVV10 is usually too narrow, so it needn't be nearer the real one than the gap without."], "caution": "Some of these results are doubtful; see the notes after them.", "values": {"sites": {"K": {"Vzz_1e21_V_per_m2": -2.43, "asymmetry": 0.88, "isotope": "39K", "quadrupole_coupling_size_MHz": 3.55, "highest_NQR_line_MHz": 1.99}, "Tl1": {"Vzz_1e21_V_per_m2": -5.21, "asymmetry": 0.45}, "Tl2": {"Vzz_1e21_V_per_m2": 7.65, "asymmetry": 0.68}, "Pb": {"Vzz_1e21_V_per_m2": 5.37, "asymmetry": 0.52}, "Cl1": {"Vzz_1e21_V_per_m2": -4.04, "asymmetry": 0.01, "Vzz_axis": "towards a neighbouring K", "isotope": "35Cl", "quadrupole_coupling_size_MHz": 7.99, "highest_NQR_line_MHz": 4.0}, "Cl2": {"Vzz_1e21_V_per_m2": 2.28, "asymmetry": 0.69, "Vzz_axis": "along its bonds to K and Pb", "isotope": "35Cl", "quadrupole_coupling_size_MHz": 4.51, "highest_NQR_line_MHz": 2.43}, "Cl3": {"Vzz_1e21_V_per_m2": -4.13, "asymmetry": 0.46, "Vzz_axis": "towards a neighbouring K", "isotope": "35Cl", "quadrupole_coupling_size_MHz": 8.16, "highest_NQR_line_MHz": 4.22}, "Cl4": {"Vzz_1e21_V_per_m2": -4.05, "asymmetry": 0.21, "Vzz_axis": "at 74° to its shortest bond (to Pb)", "isotope": "35Cl", "quadrupole_coupling_size_MHz": 8.0, "highest_NQR_line_MHz": 4.03}, "Cl5": {"Vzz_1e21_V_per_m2": 7.09, "asymmetry": 0.59, "Vzz_axis": "towards a neighbouring Pb", "isotope": "35Cl", "quadrupole_coupling_size_MHz": 14.0, "highest_NQR_line_MHz": 7.4}}}, "structure": {"cell": {"a": 4.26, "b": 18.465, "c": 14.635}, "sites": [["K", "4a", 0, 0.0522, 0], ["Tl", "4a", 0, 0.3661, 0.1484], ["Tl", "4a", 0, 0.4278, 0.7953], ["Pb", "4a", 0, 0.2596, 0.3984], ["Cl", "4a", 0, 0.0083, 0.686], ["Cl", "4a", 0, 0.1092, 0.4598], ["Cl", "4a", 0, 0.2154, 0.028], ["Cl", "4a", 0, 0.2473, 0.7596], ["Cl", "4a", 0, 0.4108, 0.366]], "relaxed_in": "r²SCAN+rVV10", "starting_structure": "a calculated one from the Alexandria database"}, "ground_state": {"method": "r²SCAN+rVV10", "program": "dft", "energy_above_hull_meV_per_atom": 74, "magnetic_order": "none"}, "notes_on_the_results": {"notes": ["By Löwdin's projections, Cl3's p orbital along the axis of Vzz holds 1.90 electrons, and the two across it 1.81 each on average; Cl4's p orbital along the axis of Vzz holds 1.88 electrons, and the two across it 1.80 each on average; Cl5's p orbital along the axis of Vzz holds 1.75 electrons, and the two across it 1.91 each on average. These counts move charge from anions to cations, so they compare only between sites with like neighbours, and to about 0.03 electron. In our tests an imbalance of under 0.2 electron followed the gradient poorly.", "Where the asymmetry is near 1, Vzz's sign and axis say little.", "The remaining notes are on the crystal's structure and ground state.", "The crystal's relaxation moved far from the starting structure."]}, "run_times": {"this_property": ["r²SCAN+rVV10 single point with electric field gradients (18 atoms, 80 k-points): 25 s on 16 vCPUs (Intel Xeon).", "r²SCAN+rVV10 single point (18 atoms, 80 k-points): 29 s on 16 vCPUs (Intel Xeon).", "Together these used 14 vCPU-minutes."]}}